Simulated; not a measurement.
{"formula": "BaLaF5", "space_group": "C2/c", "property": "effective masses", "method": {"name": "r²SCAN without spin–orbit coupling or phonons, as the bare bands' conductivity masses, averaged over each edge's carriers at 300 K", "program": "The DFT code and BoltzTraP2 26.3.1"}, "notes": ["A carrier's mass is the harmonic mean over directions.", "The distance to the next band is the least at one k-point, among the states within 0.1 eV of the edge.", "A density-of-states mass gives the effective density of states at 300 K, and can lie under the conductivity mass where a band isn't parabolic.", "Values are capped at 50 mₑ. A heavier mass is only rough, and the interpolation's noise can make it far too light.", "Coordinates of k are in the reciprocal axes of the conventional cell.", "The remaining notes are on the crystal's structure and ground state.", "The gap of a halide in r²SCAN is typically 25 to 35% too narrow, by our tests."], "caution": "Some of these results are doubtful; see the notes after them.", "structure": {"cell": {"a": 4.532, "b": 16.768, "c": 6.095, "beta": 92.68}, "sites": [["Ba", "4e", 0, 0.1775, 0.25], ["La", "4e", 0, 0.4241, 0.25], ["F", "4e", 0, 0.8734, 0.25], ["F", "8f", 0.0091, 0.3107, 0.0009], ["F", "8f", 0.2341, 0.4604, 0.6021]], "relaxed_in": "r²SCAN", "starting_structure": "a calculated one, made by putting other elements into a structure from the Materials Project or the Crystallography Open Database and relaxing it with the learned potential PET-OMat"}, "values": {"electron_mass_mₑ": 44, "electron_masses_by_direction_mₑ": {"at 4° from c": 18, "at 4° from the normal to the bc plane": "over 50", "along b": "over 50"}, "electron_density_of_states_mass_mₑ": 34, "effective_density_of_conduction_states_at_300_K_per_cm3": 4.9e+21, "conduction_bottom_at": "zone-boundary point k = (0.5, 0.5, 0)", "distance_to_the_next_conduction_band_eV": 0.0, "hole_mass_mₑ": 5.2, "hole_masses_by_direction_mₑ": {"at 11° from the normal to the bc plane": 2.7, "at 11° from c": 6.9, "along b": 18}, "hole_density_of_states_mass_mₑ": 5.3, "effective_density_of_valence_states_at_300_K_per_cm3": 3e+20, "valence_top_at": "zone-boundary point k = (0, 1, 0)", "distance_to_the_next_valence_band_eV": 0.0}, "ground_state": {"method": "r²SCAN", "program": "dft", "energy_above_hull_meV_per_atom": 30, "magnetic_order": "none"}, "notes_on_the_results": {"notes": ["Electrons, whose edge lies at the zone-boundary point k = (0.5, 0.5, 0): 18.0 mₑ at 4° from c, 100 at 4° from the normal to the bc plane and 380 along b, with a harmonic mean of 44.0. Their density-of-states mass, with all bands and valleys, is 33.6 mₑ. At the edge's own wavevector, the next band lies 0.06 eV higher. Among the states within 0.1 eV of the edge, that vertical distance falls to zero.", "HSE06 puts the conduction bottom at Γ, so the electrons' masses may differ from these."], "on_the_method": {"known_error": "We have no test on bands as narrow as its electrons' and holes', whose masses depend strongly on the functional, and whose real carriers often hop as small polarons."}}, "run_times": {"this_property": ["r²SCAN single point with band energies, 4 runs (14 atoms, 40 k-points): from 8 s (bands at 78 k-points) to 20 s (bands at 320 k-points) on 16 vCPUs (AMD EPYC), summing to 60 s.", "r²SCAN single point with band energies, 2 runs (14 atoms, 40 k-points): 8 s (bands at 1 k-point) and 14 s (bands at 43 k-points) on 4 vCPUs (AMD EPYC).", "BoltzTraP2, band interpolation and Boltzmann transport (14 atoms, 23 bands, 371 irreducible k-points): 18 s on 4 vCPUs (AMD EPYC).", "Together these used 19 vCPU-minutes."]}}